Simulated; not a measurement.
{"formula": "FeRhTeO6", "space_group": "P4_2nm", "property": "altermagnetism and spin splitting", "method": {"name": "r²SCAN+U (U = 2.5 eV on Fe)", "program": "dft", "known_error": "Its classing of a given order agreed with a second analysis for all 137 antiferromagnets in our tests, so it is as sure as the calculated order and structure."}, "notes": ["These values belong to the calculated collinear order, which may well not be the real one, and another order would have others.", "In the calculated order, spins are opposed in half of the Fe–Fe pairs at 4.62 Å and in half at 5.63 Å. The real crystal's pattern can be another.", "The values leave out spin–orbit coupling.", "The remaining notes are on the crystal's structure and ground state.", "In our tests on oxides, the gap in r²SCAN with a U missed measured ones by 0.5 eV on average, and was about as often too wide as too narrow.", "r²SCAN+U can choose the wrong magnetic order, or give one to a crystal that really has none."], "structure": {"cell": {"a": 4.616, "c": 9.185}, "sites": [["Fe", "2a", 0, 0, 0], ["Rh", "2a", 0, 0, 0.33], ["Te", "2a", 0, 0, 0.6652], ["O", "4c", 0.1901, 0.1901, 0.8272], ["O", "4c", 0.1917, 0.1917, 0.503], ["O", "4c", 0.2019, 0.2019, 0.1613]], "relaxed_in": "r²SCAN+U (U = 2.5 eV on Fe)", "starting_structure": "a calculated one from the Alexandria database"}, "values": {"is_altermagnet": false, "largest_spin_moment_within_a_sphere_μB": 3.98, "best_other_order_less_best_altermagnet_meV_per_magnetic_atom": -12}, "ground_state": {"method": "r²SCAN+U", "program": "dft", "energy_above_hull_meV_per_atom": 0, "magnetic_order": "antiferromagnetic"}, "notes_on_the_results": {"notes": ["It isn't an altermagnet, since a translation takes one spin's atoms to the other's, which makes the two spins' bands the same at every k-point. Of the orders that were searched, the best altermagnet lies 12 meV per Fe higher. That compares the best order of each sort on the structure and k-points of the search's rougher runs, and so leaves out what each gains by relaxing."]}}